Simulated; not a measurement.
{"formula": "K4NpPu3O8", "space_group": "R-3m", "property": "orbital make-up of the electronic states", "method": {"name": "r²SCAN+U (U = 1 eV on Np and 1 eV on Pu), with Löwdin's projections of the states", "program": "dft", "known_error": "We haven't tested it with a U on an f shell, and without a U another choice of orbitals often changes a share by 10 to 60% of itself, and typically moves a centre by 0.1 eV, or by 0.3 for an early metal's d and 0.7 for a metal's p."}, "notes": ["The DFT code projects the states on free atoms' orbitals, made orthogonal by Löwdin's method, and our own script averages over energy, so counts and shares are approximate.", "A shell's centre is the mean energy of the middle 80% of its filled states, over all its element's atoms, and its marks are the means around their 10% and 90% points. Its count includes its share of the bonds, so a formally empty shell has one too.", "What a shell has below the lowest energy that is counted, as in the 2s bands of N, O and F, is left out, so its count can be short.", "Energies are from the valence-band top, and states are counted down to −12 eV, or −17 for K 3p. A shell may have gaps between its marks, so its centre is a mean and needn't be a level. Weight in a distant band can pull a mark far out, and the centre too.", "The U lowers the filled states of the shell that it acts on and raises the empty ones, so these figures depend on its size.", "In reality the 5f states of Np and Pu are much changed by spin–orbit coupling and by correlation, which are left out, so their figures are only a rough guide.", "The shares of the highest filled and the lowest empty state are means over any states that are degenerate with them. Those within 0.3 eV can differ, since a flatter band nearby can outweigh that state.", "The rest of the states lies in shells that aren't named, such as most elements' outer s, or in no orbital, as between the atoms. At the lowest empty state it is so large that the named shells are a poor description. Most metals' empty p shells aren't projected on, so their neighbours' counts and shares take in part of that weight.", "The d shells of Np and Pu are wide enough to take in part of the neighbours' states, so their weight in the filled states can be too high.", "The remaining notes are on the crystal's structure and ground state.", "The ground state's moments on neptunium and plutonium are the spins alone, without the orbital moments that spin–orbit coupling brings. The real moments on neptunium and plutonium, and their order, may be quite different, or they may vanish.", "With spin–orbit coupling a gap in r²SCAN+U is usually too narrow, so it needn't be nearer the real one than the gap without.", "r²SCAN+U can choose the wrong magnetic order, or give one to a crystal that really has none."], "caution": "The crystal's structure or ground state is in some doubt; see the notes after the results.", "values": {"filled_shells": {"K 3p": {"electrons_per_atom": 5.9, "centre_eV": -15.35, "lower_mark_eV": -15.6, "upper_mark_eV": -15.2}, "Np 6d": {"electrons_per_atom": 1.3, "centre_eV": -4.66, "lower_mark_eV": -5.4, "upper_mark_eV": -3.1}, "Np 5f": {"electrons_per_atom": 4.2, "centre_eV": -0.58, "lower_mark_eV": -3.1, "upper_mark_eV": -0.2}, "Pu 6d": {"electrons_per_atom": 1.2, "centre_eV": -4.63, "lower_mark_eV": -5.4, "upper_mark_eV": -3.2}, "Pu 5f": {"electrons_per_atom": 5.3, "centre_eV": -1.12, "lower_mark_eV": -3.2, "upper_mark_eV": -0.6}, "O 2p": {"electrons_per_atom": 4.9, "centre_eV": -4.24, "lower_mark_eV": -5.2, "upper_mark_eV": -3.4}}, "shares_within_0.3_eV_of_the_valence_band_top_percent": {"Np 5f": 72, "Pu 5f": 15, "O 2p": 9, "Pu 6d": 2, "the rest": 2}, "shares_within_0.3_eV_of_the_conduction_band_bottom_percent": {"Pu 5f": 38, "Pu 6d": 22, "Np 6d": 13, "O 2p": 5, "Np 5f": 1, "the rest": 21}, "shares_of_the_highest_filled_state_percent": {"Np 5f": 67, "Pu 5f": 19, "O 2p": 13, "the rest": 2}, "shares_of_the_lowest_empty_state_percent": {"Np 6d": 7, "Pu 6d": 6, "O 2p": 4, "the rest": 83}, "other_spins_edge_below_the_valence_band_top_eV": 0.54, "other_spins_edge_above_the_conduction_band_bottom_eV": 0.19, "top_and_bottom_have_opposite_spins": false}, "structure": {"cell": {"a": 7.223, "c": 18.633}, "sites": [["K", "3a", 0, 0, 0], ["K", "9e", 0.5, 0, 0], ["Np", "3b", 0, 0, 0.5], ["Pu", "9d", 0.5, 0, 0.5], ["O", "6c", 0, 0, 0.2299], ["O", "18h", 0.1668, 0.8332, 0.564]], "relaxed_in": "r²SCAN+U (U = 1 eV on Np and 1 eV on Pu)", "starting_structure": "a calculated one from the Alexandria database"}, "ground_state": {"method": "r²SCAN+U", "program": "dft", "energy_above_hull_meV_per_atom": 13, "magnetic_order": "ferrimagnetic", "kind_of_order_is_decided_in_this_method": false}, "notes_on_the_results": {"notes": ["The highest energy at which K 3p holds most of the states is −15.16 eV, and the next band begins 9.30 eV above that.", "The remaining notes are on the crystal's structure and ground state.", "The magnetic order is undecided, since the lowest states are too close to rank with confidence.", "The gap depends on the order: in r²SCAN+U and on the same k-points, another state, with opposed spins and no net moment, has a gap that is 0.13 eV wider.", "An order of the f orbitals strains the crystal by up to 0.3%, which is averaged out in the structure that is given.", "The electrons with a U may settle in several states, and this is the lowest that a search found in this cell."]}, "run_times": {"this_property": ["r²SCAN+U single point with density of states (16 atoms, 5×5×5 k-mesh, 11×11×11 k-mesh for the density of states, spin-polarised): 4.3 min on 16 vCPUs (Intel Xeon)."]}}